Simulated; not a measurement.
{"formula": "Zn2Sn2As3N", "space_group": "C2", "property": "point defect", "of": {"defect": "Sn vacancy"}, "method": {"name": "HSE06 supercell at one k-point, with the atoms held where r²SCAN left them after a search in PBEsol, and corrected for its size", "program": "VASP 6.6.1, with our DFT code for the band gap and the permittivities, and pydefect 0.10.1 for the correction", "known_error": "This sort of defect wasn't checked systematically, but donors' levels deeper than 0.1 eV were 0.3 eV from measured ones on average, and anion vacancies' 0.5 eV; those tests had no host whose gap r²SCAN closes."}, "notes": ["Charges from +2 to −4 were calculated, in a supercell of 48 atoms whose images lie 10.5 Å apart. There, at one mean-value k-point, away from Γ, VASP relaxed 49 defect structures with PBEsol, and then, with r²SCAN, the best at each charge that the defect held. A relaxation stops, often at its first step in the second functional, once it is predicted to gain under 4 meV more in the first or 8 meV in the second, and that gain is counted. One that runs out of steps may have up to 50 meV left. The size correction (after Kumagai and Oba) uses a static permittivity of 16 to 21 by axis, from our DFT code's perturbation theory with r²SCAN. That functional gives this crystal next to no gap, so the permittivity is a rough one, from a coarse k-mesh that avoids the points of high symmetry.", "The values leave out spin–orbit coupling."], "caution": "Some of these results are doubtful; see the notes after them.", "values": {"host_band_gap_eV": 0.28, "stable_charges": [2, 0], "transition_levels": [{"charges": "+2/0", "above_valence_band_eV": 0.12, "below_conduction_band_eV": 0.17}]}, "structure": {"cell": {"a": 12.356, "b": 5.621, "c": 5.576, "beta": 116.45}, "sites": [["Zn", "4c", 0.1066, 0, 0.8103], ["Sn", "4c", 0.1169, 0.4271, 0.3949], ["As", "2a", 0, 0.7284, 0], ["As", "4c", 0.2488, 0.7098, 0.7829], ["N", "2b", 0, 0.2142, 0.5]], "relaxed_in": "r²SCAN", "starting_structure": "a calculated one from the Open Quantum Materials Database"}, "ground_state": {"method": "r²SCAN", "program": "our DFT code", "energy_above_hull_meV_per_atom": 92, "magnetic_order": "none"}, "notes_on_the_results": {"notes": ["VASP then ran HSE06 on two of the defect's structures and on the perfect cell, with the atoms held. Those are the states that were stable in r²SCAN or might become so, and the hybrid hasn't tested any other charge. The valence-band top is the perfect cell's highest level, moved by r²SCAN's step from its k-point to the true top, and the gap of 0.3 eV is HSE06's by our DFT code.", "As the Fermi level rises through the gap, the defect's charge goes from +2 to 0. (+2/0) lies 0.12 eV above the valence-band top and 0.17 eV below the conduction-band bottom. It takes more than one electron at once (negative U), and there the charge +1 lies 0.15 eV higher by a hydrogen-like estimate. No negative state was found to be stable in the gap.", "Counting from the valence-band top, the study from r²SCAN's energies, in the same gap, has (+2/0) at 0.04 eV.", "At a charge of 0, one As atom nearby moves 2.4 Å, into the empty site, and then has 1 N at 1.98 Å and 2 As at 2.52 to 2.54 Å. At a charge of +2, one As atom nearby moves 2.5 Å, into the empty site, and then has 1 N at 1.93 Å and 2 As at 2.50 Å.", "At a charge of −2 or above, the vacancy's holes can bond the anions around it in many ways. So further starting structures brought those anions together, or moved one towards the empty site. The most promising new structures, if any, were also relaxed in r²SCAN, and count where it finds them clearly lower. A still lower one isn't ruled out. That near the valence-band top, and at so high a charge, (+2/0) may not lie in the gap at all, given the error of the correction for the cell's size.", "At a charge of 0 and +2 it has in effect become As on Sn's site beside a vacancy of As. No barrier to that change was calculated, so a plain vacancy may persist, with other levels. Only the nearest neighbours are listed, so longer bonds may be left out.", "In r²SCAN the crystal's bands meet or nearly do, so its step to the valence-band top is rough.", "The remaining notes are on the crystal's structure and ground state.", "The ground state's bands, in r²SCAN, touch or overlap only slightly, and that functional can close a real gap."]}, "run_times": {"this_property": ["Our DFT code, r²SCAN single point (8 atoms, 48 k-points): 9 s on 4 vCPUs (Intel Xeon Platinum 8488C).", "Our DFT code, HSE06 single point with band energies, 3 runs (8 atoms, 5×5×5 k-mesh): from 2.7 min (bands at 2 k-points) to 3.3 min (bands at 5 k-points) on 16 vCPUs (AMD EPYC), summing to 9.0 min.", "Our DFT code, r²SCAN single point with band energies (8 atoms, 135 k-points, bands at 4 k-points): 19 s on 4 vCPUs (Intel Xeon Platinum 8488C).", "Our DFT code, r²SCAN DFPT permittivity and Born charges with their ground state (8 atoms, 48 k-points): 7.2 min on 4 vCPUs (AMD EPYC).", "Our DFT code, r²SCAN DFPT Γ-point phonons with their ground state (8 atoms, 48 k-points): 38 min on 4 vCPUs (Intel Xeon 6975P-C).", "pydefect, finite-size charge corrections, 42 runs: 2 to 3 s each on 4 vCPUs, summing to 1.8 min.", "Its runs, timed or not, include those on the perfect crystal, and the semilocal search for the defect's structures."]}}